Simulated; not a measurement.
{"formula": "Sr2MnPtO6", "space_group": "I4/m", "property": "electric field gradients and quadrupole couplings", "method": {"name": "r²SCAN+U (U = 1.7 eV on Mn)", "program": "dft", "known_error": "In our tests on 74 crystals, none a known magnet or with a U, 83 quadrupole couplings lay typically 10% from the measured ones, but small ones can be far off, and in four salts with nearly degenerate d orbitals Fe's Mössbauer splittings were mostly 1.6 to 3 times too large."}, "notes": ["Spin–orbit coupling is left out, which can move the gradients at and beside Pt. In our tests it moved some heavy elements' by next to nothing, and Bi's in Bi₂Se₃ by over half.", "The gradients are those of the magnetic state, whose order, uneven filling of the orbitals or slight distortion can give a site a gradient or an asymmetry that the structure's symmetry forbids.", "The remaining notes are on the crystal's structure and ground state.", "r²SCAN+U can choose the wrong magnetic order, or give one to a crystal that really has none."], "caution": "Some of these results are doubtful; see the notes after them.", "structure": {"cell": {"a": 5.433, "c": 8.023}, "sites": [["Sr", "4d", 0, 0.5, 0.25], ["Mn", "2a", 0, 0, 0], ["Pt", "2b", 0, 0, 0.5], ["O", "4e", 0, 0, 0.2469], ["O", "8h", 0.1943, 0.2934, 0]], "relaxed_in": "r²SCAN+U (U = 1.7 eV on Mn)", "starting_structure": "a calculated one from the Alexandria database"}, "values": {"sites": null}, "ground_state": {"method": "r²SCAN+U", "program": "dft", "energy_above_hull_meV_per_atom": 68, "magnetic_order": "ferromagnetic", "kind_of_order_is_decided_in_this_method": false}, "notes_on_the_results": {"notes": ["The gradients are for atoms at rest. Vzz is the tensor's principal value of largest size, in 10²¹ V/m², and η its asymmetry. C_Q is the size of eQVzz/h, for ⁵⁵Mn, which has spin 5/2 and Q = +330 mb (Stone, IAEA, INDC(NDS)-0833, 2021). A site's number counts its element's sites in the structure's order. None is given as a value, since a gradient at Mn didn't settle.", "The gradient at Mn didn't settle, since its Vzz of about +0.13 changes by 0.13 on a coarser mesh of k-points.", "Vzz at other sites: Sr −4.93, Pt +0.84, O1 +16.9, O2 +14.6. Vzz at Pt is unsure, since it's what is left of large parts that cancel, on which our codes have disagreed.", "At another element's site that isn't called unsure, a coarser mesh of k-points may change the gradient by up to a quarter, or by 0.04 × 10²¹ V/m² where it is small.", "The remaining notes are on the crystal's structure and ground state.", "The magnetic order is undecided, since the lowest states are too close to rank with confidence.", "The electrons with a U may settle in several states, and this is the lowest that a search found in this cell.", "The crystal comes out as a metal with its U, which suits insulators: a U favours moments, and an order of charges or orbitals that would open a gap can be missed."]}, "run_times": {"this_property": ["r²SCAN+U single point with electric field gradients, 2 runs (10 atoms, spin-polarised): 40 s (12×12×12 k-mesh) and 89 s (15×15×15 k-mesh) on 16 vCPUs (Intel Xeon)."]}}